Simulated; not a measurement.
{"formula": "Zr3Mo", "space_group": "P4/mmm", "property": "relaxed structure and formation energy", "method": {"name": "r²SCAN", "program": "dft", "known_error": "On alloys and other crystals with few anions or none in our tests, it missed measured formation enthalpies by 0.05 eV per atom and volumes by 1.5% on average. Its competing phases and elements may have used any of our builds. Put on one zero, their energies agreed within 0.13 meV per atom in nine of ten, but about one magnetic run in fifty ended in another state."}, "notes": ["A learned potential took the relaxation's first steps, and DFT finished it. No distortion of lower symmetry was looked for, except any that an order of spins or orbitals brings, so the crystal may be unstable against one.", "The hull is built from a list of measured and predicted phases of these elements, in the same method. Most of those were relaxed by a learned potential and then loosely by DFT, which in a few left the potential's cell as it was.", "In our tests the cohesive energies of 22 transition metals missed by 0.4 eV per atom on average, and a compound carries its elements' errors in proportion.", "The states at the Fermi level are averaged over about 0.1 eV.", "A label such as Zr1 counts that element's sites, in the structure's order.", "The formation energy is relative to ω-Zr (lower in r²SCAN than its usual form) and bcc Mo."], "caution": "Some of these results are doubtful; see the notes after them.", "structure": {"cell": {"a": 3.382, "c": 7.323}, "sites": [["Zr", "1a", 0, 0, 0], ["Zr", "2h", 0.5, 0.5, 0.2845], ["Mo", "1b", 0, 0, 0.5]], "relaxed_in": "r²SCAN", "before_relaxation": {"source": "a calculated one from the Alexandria database", "space_group": "P4/mmm", "cell": {"a": 3.386, "c": 7.315}, "sites": [["Zr", "1a", 0, 0, 0], ["Zr", "2h", 0.5, 0.5, 0.2824], ["Mo", "1b", 0, 0, 0.5]]}}, "values": {"formation_energy_eV_per_atom": 0.049, "energy_above_hull_meV_per_atom": 98, "cohesive_energy_eV_per_atom": 5.63, "band_gap_eV": 0.0, "states_at_fermi_level_per_eV_per_atom": 1.42, "unenhanced_sommerfeld_coefficient_mJ_per_K2_per_mol_of_atoms": 3.35, "density_g_per_cm3": 7.33, "volume_Å3_per_atom": 20.94, "magnetic_order": "none", "list_of_orders": [{"order": "parallel spins (0.2 μB on Mo)", "energy_meV_per_magnetic_atom": -1.9}, {"order": "parallel spins (0.1 μB on Mo)", "energy_meV_per_magnetic_atom": -1.8}, {"order": "no moments", "energy_meV_per_magnetic_atom": 0}], "dimensions_of_bonding": 3, "is_polar": false, "nearest_neighbours_Å": {"Zr–Mo": 2.87, "Zr–Zr": 3.16}, "neighbours": {"Zr1": "12 Zr (8 at 3.17 and 4 at 3.38 Å)", "Zr2": "4 Mo at 2.87 Å and 9 Zr (1 at 3.16, 4 at 3.17 and 4 at 3.38 Å)", "Mo": "8 Zr at 2.87 Å [cube]"}, "shortest_distances_of_other_pairs_Å": {"Mo–Mo": 3.38}, "lowest_mixture_of_other_formulas": [{"formula": "Zr", "share_of_atoms": 0.625}, {"formula": "ZrMo2", "space_group": "Fd-3m", "share_of_atoms": 0.375, "formation_energy_eV_per_atom": -0.13, "structure_is_from": "the Materials Project"}], "energy_above_that_mixture_meV_per_atom": 98}, "notes_on_the_results": {"notes": ["In a separate calculation of its elastic constants at 0 K, a strain lowered the structure's energy, so it came out mechanically unstable. These values are for it undistorted.", "Another structure of this formula, one from Alexandria in space group Imm2, lies 38 meV per atom below the crystal. That structure has a formation energy of 0.011 eV per atom and 21.1 Å³ per atom, and is listed with 4 atoms in its primitive cell. On its own mesh of k-points, that structure's gap is zero in r²SCAN.", "This is the lowest state found from 11 collinear starts. The list's distances and energies, per Mo, are from rougher runs with fewer k-points, on the structure relaxed from parallel spins. The differences below zero are too small for those runs to tell, and the lowest had no final run."]}, "run_times": {"relaxation_and_ground_state": ["The learned potential PET-MAD, first guess at the structure, which DFT may not use (4 atoms): 14 s on 4 vCPUs (AMD EPYC).", "r²SCAN single point, 19 runs: from 5 s (4 atoms, 384 k-points, light settings) to 78 s (16 atoms, 128 k-points, spin-polarised, light settings) on 4 vCPUs (Intel Xeon), summing to 6.9 min.", "r²SCAN relaxation (4 atoms, 432 k-points, 7 steps): 12 s on 4 vCPUs (Intel Xeon).", "r²SCAN relaxation, 5 runs (4 atoms, 2,400 k-points, 5 steps): from 12 s to 30 s (both of those: spin-polarised) on 16 vCPUs, summing to 87 s.", "r²SCAN single point with band energies (4 atoms, 512 k-points, bands at 228 k-points): 13 s on 4 vCPUs (Intel Xeon).", "Together these used 53 vCPU-minutes."]}}